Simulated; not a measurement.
{"formula": "Eu5Zr3S12", "space_group": "P-62m", "property": "Bader charges", "method": {"name": "r²SCAN, with Bader's analysis of the density", "program": "our DFT code", "known_error": "In our tests on over 100 crystals, our DFT code's and VASP's mean charges of an element differed by 0.01 e in the median, and by about 0.3 e at most, in perchlorates, where our DFT code's match a calculation with all the electrons."}, "notes": ["Sites are numbered by element in the order of the structure's list, and are given only where an element's atoms differ by 0.05 e or more.", "A Bader charge is not an oxidation state: in a salt it's usually smaller, and in an alloy it also counts how the atoms share the space.", "Our own script averages the atoms' charges, and gives any maximum of the density on a bond between two like atoms of a non-metal or metalloid to those atoms.", "Electrons between the atoms, as in an electride, count as an atom's unless the density has a maximum there.", "The remaining notes are on the crystal's structure and ground state.", "r²SCAN can make the volume of a compound of divalent Eu 5% too small.", "r²SCAN can choose the wrong magnetic order in a metal."], "caution": "The crystal's structure or ground state is in some doubt; see the notes after the results.", "values": {"mean_charges_e": {"Eu": 1.68, "Zr": 2.23, "S": -1.26}, "charges_of_unlike_sites_e": {"S1": -1.21, "S2": -1.23, "S3": -1.3}, "mean_basin_volumes_Å3": {"Eu": 18.6, "Zr": 12.5, "S": 27.8}}, "structure": {"cell": {"a": 11.714, "c": 3.915}, "sites": [["Eu", "2c", "1/3", "2/3", 0], ["Eu", "3f", 0.2866, 0, 0], ["Zr", "3g", 0.6745, 0, 0.5], ["S", "3f", 0.5327, 0, 0], ["S", "3f", 0.8221, 0, 0], ["S", "6k", 0.196, 0.4477, 0.5]], "relaxed_in": "r²SCAN", "starting_structure": "a calculated one from the Materials Project"}, "ground_state": {"method": "r²SCAN", "program": "our DFT code", "energy_above_hull_meV_per_atom": 0, "magnetic_order": "ferromagnetic", "kind_of_order_is_decided_in_this_method": false}, "notes_on_the_results": {"notes": ["The remaining notes are on the crystal's structure and ground state.", "The magnetic order is undecided, since the lowest states are too close to rank with confidence.", "A non-collinear magnetic order, of which none was calculated, is likely to be lower.", "r²SCAN puts europium's filled 4f states too high, which often closes a gap, and then makes its magnetic order unreliable. In that functional the crystal's electrons nearly fill whole bands, so the real one may well be a semiconductor."]}, "run_times": {"this_property": ["Our DFT code, r²SCAN single point with Bader charges (20 atoms, 576 k-points, spin-polarised): 2.3 min on 16 vCPUs (Intel Xeon)."]}}